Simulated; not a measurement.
{"material": "BaHf₀.₅Ti₀.₅O₃/SrZrO₃ on SrZrO₃(001)", "family": "junctions of perovskite oxides", "design": {"substrate": "SrZrO3", "face": "001", "first": "BaHf0.5Ti0.5O3", "second": "SrZrO3"}, "junction": "BaHf₀.₅Ti₀.₅O₃/SrZrO₃ on SrZrO₃(001)", "structure": "perovskite", "substrate": "SrZrO₃", "face": "(001)", "method": {"program": "dft", "version": "0.2.0 for most permittivities and relaxations of superlattices", "settings": "PAW at 520 eV. Each layer is relaxed in r²SCAN as a strained bulk crystal. Its band edges are those of a dielectric-dependent hybrid, which is PBE0 with its share of exact exchange set once to the inverse of the layer's electronic permittivity in r²SCAN. r²SCAN adds the shifts from a finer k-mesh and from spin–orbit coupling. The potentials at the atoms of an r²SCAN superlattice line up the two layers, whose middles are held while the interfaces relax, and the barriers are the mean of its two interfaces'."}, "check_against_measurements": {"summary": "The barrier for holes was compared with five measured junctions (Schafranek et al., 2011; Treske et al., 2015; Baniecki et al., 2017; Kim et al., 2019; Hoffmann et al., 2026), which are too few for a verdict. Two of the five are photoemission values that their authors think 0.3 and 0.4 eV too small, and two more junctions were left out since laboratories disagree. Its mean error was 0.58 eV in a value, more than the measured values' mean size of 0.34 eV, and 0.43 eV in a change between two junctions, which beats predicting no change (0.73 eV) only through one of the five. Two barriers calculated as 1.1 eV were measured as 0.16 and 0.30 eV, and one calculated as −0.54 eV as 0.15 eV. HSE06, which hadn't been chosen beforehand, did better on the same five, with 0.37 eV in a value and 0.16 eV in a change. The barrier for electrons did worse than predicting no change, with a mean error of 1.2 eV on six junctions, whose values were derived from valence offsets and gaps, or from tunnelling fits that their authors call underestimates (Kim et al., 2017 and 2019; Cho et al., 2021). Alloys and the gaps are unchecked.", "properties": {"barrier for holes": {"bar": "missed, with too few cases, an error in a change of 0.43 eV, against a bar of 0.35 and 0.73 for predicting no change, and an error in a value of 0.58 eV, against a bar of 0.17", "least_change_taken_as_resolved": "0.75 eV"}}, "failed": {"barrier for electrons": "an error in a change of 0.83 eV, against a bar of 0.13 and 0.27 for predicting no change"}}, "warnings": "An alloy is one small ordered cell, the interfaces are undoped, and the atoms don't vibrate. Whether a layer could be grown, or would relax its strain, separate or take another structure, is untested. Each bulk layer keeps a centre of inversion, so a ferroelectric is calculated unpolarised. The superlattice's free planes can polarise. In five junctions with a titanate, barring their moves in the plane changed the r²SCAN line-up by up to 0.05 eV. Relaxed in the DFT code's r²SCAN, eleven alloys' lattice constants lay from 0.1% below to 0.8% above the interpolated ones, so an alloy's strains can be out by that much. Two B cations in equal amounts are in rock-salt order, whose gap may be far from a random alloy's. The layers share an AO plane at one interface and a BO₂ plane at the other, and the barriers are the mean of the two. Those planes leave no charge even where the cations' valences differ, so any electron gas is left out.", "definitions": "The barrier for electrons is the second layer's conduction edge less the first's, and that for holes is the first's valence edge less the second's. Of the four methods, the last is the result, and the only one that the check against measurements speaks of. The substrate only sets the lattice in the plane. Strain is positive under tension, against a lattice that in an alloy is interpolated linearly between calculated ones.", "barriers_from_the_first_layer_into_the_second_eV": {"r²SCAN": {"electrons": 1.194, "holes": 0.251}, "HSE06": {"electrons": 1.106, "holes": 0.266}, "dielectric-dependent hybrid": {"electrons": 1.242, "holes": 0.495}, "that hybrid with spin–orbit coupling": {"electrons": 1.253, "holes": 0.498}}, "calculated_alignment": "straddling (type I)", "layers": [{"material": "BaHf₀.₅Ti₀.₅O₃", "is_an_ordered_model_of_an_alloy": true, "strains_along_the_cell_vectors_in_the_plane_percent": [0.59, 0.59], "principal_strains_in_the_plane_percent": [0.59, 0.59], "strain_along_the_growth_percent": -0.51, "mean_bonds_A": {"Hf–O": 2.099, "Ti–O": 1.996}, "mean_B_O_B_angles_degrees": {"in the plane": 180.0, "across the plane": 180.0}, "electronic_permittivity_r2scan": 5.04, "share_of_exact_exchange": 0.198, "orbitals_of_the_edges_r2scan": {"valence": {"O 2p": 1.0}, "conduction": {"O 2p": 0.021, "Hf 5d": 0.247, "Ti 3d": 0.73}}, "gap_eV": {"r²SCAN": 2.838, "HSE06": 3.93, "dielectric-dependent hybrid": 4.195, "that hybrid with spin–orbit coupling": 4.174}, "structure_before_relaxing_A": {"symbols": ["O", "O", "O", "O", "O", "O", "O", "O", "O", "O", "O", "O", "Hf", "Ti", "Ti", "Hf", "Ba", "Ba", "Ba", "Ba"], "cell": [[5.812, 0.0, 0.0], [0.0, 5.812, 0.0], [0.0, 0.0, 8.142286]], "positions": [[1.3077, 1.5983, -0.203565], [4.2137, 1.3077, 0.203565], [1.5983, 4.5043, -0.203565], [4.5043, 4.2137, 0.203565], [0.290588, 0.0, 2.035572], [2.615412, 2.906, 2.035572], [1.3077, 1.5983, 4.274708], [4.2137, 1.3077, 3.867578], [1.5983, 4.5043, 4.274708], [4.5043, 4.2137, 3.867578], [-0.290588, 0.0, 6.106715], [3.196588, 2.906, 6.106715], [0.0, 0.0, 0.0], [2.906, 2.906, 0.0], [0.0, 0.0, 4.071143], [2.906, 2.906, 4.071143], [2.906, 0.0, 2.035572], [0.0, 2.906, 2.035572], [2.906, 0.0, 6.106715], [0.0, 2.906, 6.106715]]}, "structure_after_relaxing_A": {"symbols": ["O", "O", "O", "O", "O", "O", "O", "O", "O", "O", "O", "O", "Hf", "Ti", "Ti", "Hf", "Ba", "Ba", "Ba", "Ba"], "cell": [[5.812, 0.0, 0.0], [0.0, 5.812, 0.0], [-0.000196, 0.0, 8.129052]], "positions": [[1.487815, 1.487987, 8.128482], [4.324029, 1.487975, 0.000549], [1.487776, 4.324025, 8.128503], [4.323989, 4.324013, 0.00057], [0.000789, -4.2e-05, 2.087601], [2.905113, 2.905958, 1.976925], [1.417931, 1.418025, 4.065075], [4.393913, 1.418013, 4.063956], [1.417891, 4.393987, 4.065096], [4.393874, 4.393975, 4.063977], [5.811016, 4.2e-05, 6.041451], [2.906691, 2.906042, 6.152127], [0.0, 0.0, 0.0], [2.906, 2.906, 0.0], [-9.8e-05, 0.0, 4.064526], [2.905902, 2.906, 4.064526], [2.905949, -2e-06, 2.032264], [-4.6e-05, 2.905998, 2.032262], [2.905856, 2e-06, 6.096788], [-0.000149, 2.906002, 6.09679]]}}, {"material": "SrZrO₃", "is_an_ordered_model_of_an_alloy": false, "strains_along_the_cell_vectors_in_the_plane_percent": [0.0, 0.0], "principal_strains_in_the_plane_percent": [0.0, 0.0], "strain_along_the_growth_percent": -0.1, "mean_bonds_A": {"Zr–O": 2.1}, "mean_B_O_B_angles_degrees": {"in the plane": 156.2, "across the plane": 155.5}, "electronic_permittivity_r2scan": 4.25, "share_of_exact_exchange": 0.236, "orbitals_of_the_edges_r2scan": {"valence": {"O 2p": 0.979, "Sr 5s": 0.009}, "conduction": {"O 2p": 0.024, "Zr 4d": 0.976}}, "gap_eV": {"r²SCAN": 4.283, "HSE06": 5.302, "dielectric-dependent hybrid": 5.932, "that hybrid with spin–orbit coupling": 5.925}, "structure_before_relaxing_A": {"symbols": ["O", "O", "O", "O", "O", "O", "O", "O", "O", "O", "O", "O", "Zr", "Zr", "Zr", "Zr", "Sr", "Sr", "Sr", "Sr"], "cell": [[5.812, 0.0, 0.0], [0.0, 5.812, 0.0], [0.0, 0.0, 8.22]], "positions": [[1.3077, 1.5983, -0.205485], [4.2137, 1.3077, 0.205485], [1.5983, 4.5043, -0.205485], [4.5043, 4.2137, 0.205485], [0.290621, 0.0, 2.055], [2.615379, 2.906, 2.055], [1.3077, 1.5983, 4.315485], [4.2137, 1.3077, 3.904515], [1.5983, 4.5043, 4.315485], [4.5043, 4.2137, 3.904515], [-0.290621, 0.0, 6.165], [3.196621, 2.906, 6.165], [0.0, 0.0, 0.0], [2.906, 2.906, 0.0], [0.0, 0.0, 4.11], [2.906, 2.906, 4.11], [2.906, 0.0, 2.055], [0.0, 2.906, 2.055], [2.906, 0.0, 6.165], [0.0, 2.906, 6.165]]}, "structure_after_relaxing_A": {"symbols": ["O", "O", "O", "O", "O", "O", "O", "O", "O", "O", "O", "O", "Zr", "Zr", "Zr", "Zr", "Sr", "Sr", "Sr", "Sr"], "cell": [[5.812, 0.0, 0.0], [0.0, 5.812, 0.0], [0.0, 0.0, 8.211578]], "positions": [[1.249176, 1.657868, 7.889033], [4.155176, 1.248132, 0.322545], [1.656824, 4.563868, 7.889033], [4.562824, 4.154132, 0.322545], [0.433001, 0.10454, 2.052894], [2.472999, 3.01054, 2.052894], [1.249176, 1.657868, 4.428333], [4.155176, 1.248132, 3.783244], [1.656824, 4.563868, 4.428333], [4.562824, 4.154132, 3.783244], [5.378999, -0.10454, 6.158683], [3.339001, 2.80146, 6.158683], [0.0, 0.0, 0.0], [2.906, 2.906, 0.0], [0.0, 0.0, 4.105789], [2.906, 2.906, 4.105789], [2.941757, -0.168638, 2.052894], [-0.035757, 2.737362, 2.052894], [2.870243, 0.168638, 6.158683], [0.035757, 3.074638, 6.158683]]}}], "superlattice": {"thicknesses_A": {"BaHf₀.₅Ti₀.₅O₃": 22.4, "SrZrO₃": 26.7}, "atoms_held": [1, 3, 6, 8, 11, 14, 17, 20, 23, 26, 29, 31, 34, 36, 39, 42, 45, 48, 51, 53, 56, 59, 63, 66, 70, 73, 76, 79, 82, 85, 89, 92, 95, 98, 102, 105, 108, 111, 115, 118], "structure_before_relaxing_A": {"symbols": ["O", "O", "O", "O", "O", "O", "O", "O", "O", "O", "O", "O", "O", "O", "O", "O", "O", "O", "O", "O", "O", "O", "O", "O", "O", "O", "O", "O", "O", "O", "O", "O", "O", "Hf", "Hf", "Hf", "Ti", "Ti", "Ti", "Ti", "Ti", "Hf", "Hf", "Hf", "Ba", "Ba", "Ba", "Ba", "Ba", "Ba", "Ba", "Ba", "Ba", "Ba", "Ba", "O", "O", "O", "O", "O", "O", "O", "O", "O", "O", "O", "O", "O", "O", "O", "O", "O", "O", "O", "O", "O", "O", "O", "O", "O", "O", "O", "O", "O", "O", "O", "O", "O", "O", "O", "O", "O", "O", "O", "Zr", "Zr", "Zr", "Zr", "Zr", "Zr", "Zr", "Zr", "Zr", "Zr", "Zr", "Zr", "Zr", "Sr", "Sr", "Sr", "Sr", "Sr", "Sr", "Sr", "Sr", "Sr", "Sr", "Sr", "Sr", "Sr"], "cell": [[5.812, 0.0, 0.0], [0.0, 5.812, 0.0], [-0.000539, 0.0, 49.042522]], "positions": [[1.487472, 1.487987, 49.041951], [1.487815, 1.487987, 8.128482], [1.487619, 1.487987, 16.257534], [4.323833, 1.487975, 8.129601], [4.323637, 1.487975, 16.258653], [1.487433, 4.324025, 49.041972], [1.487776, 4.324025, 8.128503], [1.48758, 4.324025, 16.257555], [4.323793, 4.324013, 8.129622], [4.323597, 4.324013, 16.258674], [0.000789, 5.811958, 2.087601], [0.000593, 5.811958, 10.216653], [0.000397, 5.811958, 18.345705], [2.905113, 2.905958, 1.976925], [2.904917, 2.905958, 10.105977], [2.904721, 2.905958, 18.235029], [1.417931, 1.418025, 4.065075], [1.417735, 1.418025, 12.194127], [1.417539, 1.418025, 20.323179], [4.393913, 1.418013, 4.063956], [4.393717, 1.418013, 12.193008], [4.393521, 1.418013, 20.32206], [1.417891, 4.393987, 4.065096], [1.417695, 4.393987, 12.194148], [1.417499, 4.393987, 20.3232], [4.393874, 4.393975, 4.063977], [4.393678, 4.393975, 12.193029], [4.393482, 4.393975, 20.322081], [5.811016, 4.2e-05, 6.041451], [5.81082, 4.2e-05, 14.170503], [2.906691, 2.906042, 6.152127], [2.906495, 2.906042, 14.281179], [2.906299, 2.906042, 22.410231], [-0.0, 0.0, -0.0], [5.811804, 0.0, 8.129052], [5.811608, 0.0, 16.258104], [2.905804, 2.906, 8.129052], [2.905608, 2.906, 16.258104], [5.811902, 0.0, 4.064526], [5.811706, 0.0, 12.193578], [5.81151, 0.0, 20.32263], [2.905902, 2.906, 4.064526], [2.905706, 2.906, 12.193578], [2.90551, 2.906, 20.32263], [2.905949, 5.811998, 2.032264], [2.905753, 5.811998, 10.161316], [2.905557, 5.811998, 18.290368], [5.811954, 2.905998, 2.032262], [5.811758, 2.905998, 10.161314], [5.811562, 2.905998, 18.290366], [2.905856, 2e-06, 6.096788], [2.90566, 2e-06, 14.22584], [5.811851, 2.906002, 6.09679], [5.811655, 2.906002, 14.225842], [5.811459, 2.906002, 22.354894], [1.248637, 1.657868, 24.085243], [1.248637, 1.657868, 32.296821], [1.248637, 1.657868, 40.508399], [4.154637, 1.248132, 24.730333], [4.154637, 1.248132, 32.941911], [4.154637, 1.248132, 41.153489], [4.155176, 1.248132, 0.322545], [1.656285, 4.563868, 24.085243], [1.656285, 4.563868, 32.296821], [1.656285, 4.563868, 40.508399], [4.562285, 4.154132, 24.730333], [4.562285, 4.154132, 32.941911], [4.562285, 4.154132, 41.153489], [4.562824, 4.154132, 0.322545], [0.432462, 0.10454, 26.460682], [0.432462, 0.10454, 34.67226], [0.432462, 0.10454, 42.883838], [2.47246, 3.01054, 26.460682], [2.47246, 3.01054, 34.67226], [2.47246, 3.01054, 42.883838], [1.248637, 1.657868, 28.836121], [1.248637, 1.657868, 37.047699], [1.248637, 1.657868, 45.259277], [4.154637, 1.248132, 28.191032], [4.154637, 1.248132, 36.40261], [4.154637, 1.248132, 44.614188], [1.656285, 4.563868, 28.836121], [1.656285, 4.563868, 37.047699], [1.656285, 4.563868, 45.259277], [4.562285, 4.154132, 28.191032], [4.562285, 4.154132, 36.40261], [4.562285, 4.154132, 44.614188], [5.37846, 5.70746, 22.354893], [5.37846, 5.70746, 30.566471], [5.37846, 5.70746, 38.778049], [5.37846, 5.70746, 46.989627], [3.338462, 2.80146, 30.566471], [3.338462, 2.80146, 38.778049], [3.338462, 2.80146, 46.989627], [5.811461, 0.0, 24.407788], [5.811461, 0.0, 32.619366], [5.811461, 0.0, 40.830944], [2.905461, 2.906, 24.407788], [2.905461, 2.906, 32.619366], [2.905461, 2.906, 40.830944], [2.906, 2.906, 0.0], [5.811461, 0.0, 28.513577], [5.811461, 0.0, 36.725155], [5.811461, 0.0, 44.936733], [2.905461, 2.906, 28.513577], [2.905461, 2.906, 36.725155], [2.905461, 2.906, 44.936733], [2.941218, 5.643362, 26.460682], [2.941218, 5.643362, 34.67226], [2.941218, 5.643362, 42.883838], [5.775704, 2.737362, 26.460682], [5.775704, 2.737362, 34.67226], [5.775704, 2.737362, 42.883838], [2.869704, 0.168638, 22.354893], [2.869704, 0.168638, 30.566471], [2.869704, 0.168638, 38.778049], [2.869704, 0.168638, 46.989627], [0.035218, 3.074638, 30.566471], [0.035218, 3.074638, 38.778049], [0.035218, 3.074638, 46.989627]]}, "structure_after_relaxing_A": {"symbols": ["O", "O", "O", "O", "O", "O", "O", "O", "O", "O", "O", "O", "O", "O", "O", "O", "O", "O", "O", "O", "O", "O", "O", "O", "O", "O", "O", "O", "O", "O", "O", "O", "O", "Hf", "Hf", "Hf", "Ti", "Ti", "Ti", "Ti", "Ti", "Hf", "Hf", "Hf", "Ba", "Ba", "Ba", "Ba", "Ba", "Ba", "Ba", "Ba", "Ba", "Ba", "Ba", "O", "O", "O", "O", "O", "O", "O", "O", "O", "O", "O", "O", "O", "O", "O", "O", "O", "O", "O", "O", "O", "O", "O", "O", "O", "O", "O", "O", "O", "O", "O", "O", "O", "O", "O", "O", "O", "O", "O", "Zr", "Zr", "Zr", "Zr", "Zr", "Zr", "Zr", "Zr", "Zr", "Zr", "Zr", "Zr", "Zr", "Sr", "Sr", "Sr", "Sr", "Sr", "Sr", "Sr", "Sr", "Sr", "Sr", "Sr", "Sr", "Sr"], "cell": [[5.812, 0.0, 0.0], [0.0, 5.812, 0.0], [-0.000539, 0.0, 49.042522]], "positions": [[1.29099, 1.613962, 48.77301], [1.487815, 1.487987, 8.128482], [1.483483, 1.492809, 16.245521], [4.323833, 1.487975, 8.129601], [4.322501, 1.490736, 16.270489], [1.603613, 4.536595, 48.772401], [1.487776, 4.324025, 8.128503], [1.487051, 4.326951, 16.23797], [4.323793, 4.324013, 8.129622], [4.322657, 4.325392, 16.264297], [0.109903, 5.818902, 2.089665], [0.000593, 5.811958, 10.216653], [0.036618, 5.80048, 18.342074], [2.782759, 2.91598, 2.037453], [2.904917, 2.905958, 10.105977], [2.862384, 2.916216, 18.221427], [1.429742, 1.398425, 4.122939], [1.417735, 1.418025, 12.194127], [1.430366, 1.399961, 20.380025], [4.400676, 1.424912, 4.043738], [4.393717, 1.418013, 12.193008], [4.40359, 1.432729, 20.240156], [1.40352, 4.381699, 4.124484], [1.417695, 4.393987, 12.194148], [1.427377, 4.408805, 20.410012], [4.386298, 4.395706, 4.043557], [4.393678, 4.393975, 12.193029], [4.360078, 4.425104, 20.286686], [5.790504, -0.000788, 6.048374], [5.81082, 4.2e-05, 14.170503], [2.921557, 2.905233, 6.171709], [2.906495, 2.906042, 14.281179], [3.054742, 2.803959, 22.343846], [-0.023869, 0.028149, -0.049876], [5.811804, 0.0, 8.129052], [5.8129, 0.001612, 16.260101], [2.905804, 2.906, 8.129052], [2.898582, 2.909878, 16.249234], [5.836604, -0.004903, 4.067209], [5.811706, 0.0, 12.193578], [5.794408, 0.030636, 20.339581], [2.902558, 2.901844, 4.092505], [2.905706, 2.906, 12.193578], [2.914162, 2.929041, 20.304381], [2.913257, 5.802579, 2.082934], [2.905753, 5.811998, 10.161316], [2.903808, 5.819168, 18.27899], [5.803598, 2.89406, 2.082961], [5.811758, 2.905998, 10.161314], [5.811672, 2.913262, 18.274546], [2.910117, -0.001822, 6.113365], [2.90566, 2e-06, 14.22584], [5.806969, 2.904846, 6.113304], [5.811655, 2.906002, 14.225842], [5.825479, 2.934769, 22.300548], [1.227111, 1.689692, 24.308242], [1.248637, 1.657868, 32.296821], [1.251469, 1.657228, 40.495801], [4.165055, 1.236196, 24.634044], [4.154637, 1.248132, 32.941911], [4.157691, 1.253907, 41.146392], [4.190784, 1.284505, 0.105659], [1.745781, 4.633088, 24.135999], [1.656285, 4.563868, 32.296821], [1.653615, 4.564077, 40.494763], [4.598276, 4.137636, 24.654099], [4.562285, 4.154132, 32.941911], [4.559375, 4.159334, 41.145813], [4.542681, 4.198463, 0.101476], [0.394836, 0.04029, 26.466514], [0.432462, 0.10454, 34.67226], [0.437564, 0.110885, 42.864324], [2.519378, 3.04755, 26.475863], [2.47246, 3.01054, 34.67226], [2.464148, 3.019277, 42.858249], [1.24987, 1.65962, 28.810175], [1.248637, 1.657868, 37.047699], [1.227002, 1.684611, 45.214683], [4.153833, 1.240751, 28.185085], [4.154637, 1.248132, 36.40261], [4.143224, 1.242505, 44.60209], [1.662758, 4.56318, 28.851218], [1.656285, 4.563868, 37.047699], [1.675161, 4.589028, 45.21773], [4.582719, 4.13629, 28.22798], [4.562285, 4.154132, 36.40261], [4.571226, 4.150673, 44.60612], [5.61696, 5.834589, 22.282605], [5.378653, 5.715585, 30.57094], [5.37846, 5.70746, 38.778049], [5.443024, 5.73672, 46.959376], [3.342066, 2.789979, 30.572677], [3.338462, 2.80146, 38.778049], [3.287694, 2.818572, 46.93621], [5.858488, -0.023612, 24.412781], [5.811461, 0.0, 32.619366], [5.811542, 0.001796, 40.820631], [2.899822, 2.891241, 24.435637], [2.905461, 2.906, 32.619366], [2.905229, 2.908277, 40.81728], [2.924879, 2.937266, -0.073824], [5.810372, -0.005358, 28.52136], [5.811461, 0.0, 36.725155], [5.819932, 0.002683, 44.907778], [2.919013, 2.911511, 28.526468], [2.905461, 2.906, 36.725155], [2.892316, 2.908555, 44.89568], [2.938399, 5.659295, 26.427779], [2.941218, 5.643362, 34.67226], [2.940543, 5.644919, 42.867407], [5.801261, 2.736793, 26.4673], [5.775704, 2.737362, 34.67226], [5.773546, 2.737361, 42.868845], [2.938005, 0.055902, 22.237339], [2.871982, 0.16862, 30.568877], [2.869704, 0.168638, 38.778049], [2.890299, 0.159543, 46.975875], [0.039232, 3.072188, 30.56213], [0.035218, 3.074638, 38.778049], [0.008746, 3.062345, 46.976433]]}}, "run_times": ["r²SCAN relaxation of a strained layer in the DFT code, 4 runs (20 atoms): 27 to 103 s each on 16 vCPUs (AMD EPYC, Intel Xeon).", "r²SCAN bands and permittivity of a strained layer in the DFT code, 2 runs (20 atoms): 76 to 98 s each on 16 vCPUs (AMD EPYC, Intel Xeon).", "r²SCAN, HSE06, dielectric-dependent hybrid and spin–orbit levels of a strained layer in the DFT code, 2 runs (20 atoms): 235 to 402 s each on 16 vCPUs (Intel Xeon).", "r²SCAN relaxation of the superlattice (120 atoms): 415 s on 16 vCPUs (Intel Xeon)."]}